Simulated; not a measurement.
{"title": "Selective deposition: Ru(EtCp)₂ [bis(ethylcyclopentadienyl)ruthenium] on a layer of the inhibitor IMe [1,3-dimethylimidazol-2-ylidene] on bare TiN(100)", "layer": {"each_molecule_binds_by": "IMe → C₅H₇N₂* + ½ H₂", "molecules_in_the_full_cell": 6, "molecules_per_nm2": 3.4, "note": "The layer is taken as given here, whether or not it would form and last at a process's temperature."}, "notation": "A star marks what is bound to the surface, and an inhibitor's group is written as its formula in square brackets.", "series": [{"series": "Selective deposition: Ru(EtCp)₂ [bis(ethylcyclopentadienyl)ruthenium] on a layer of IMe [1,3-dimethylimidazol-2-ylidene] on each surface", "what_changes": "the surface"}, {"series": "Selective deposition: each precursor on a layer of IMe [1,3-dimethylimidazol-2-ylidene] on bare TiN(100)", "what_changes": "the precursor"}, {"series": "Selective deposition: Ru(EtCp)₂ [bis(ethylcyclopentadienyl)ruthenium] on a layer of each inhibitor on bare TiN(100)", "what_changes": "the inhibitor"}], "method": {"slab": "The slab was cut from the bulk crystal, with 4 atomic layers. The lowest 2 are held at the bulk's places. Its pattern was then repeated in a wider cell. Learned potentials proposed the layer's packing. For this record DFT relaxed all but the 80 held atoms of the slab's 244 (Ti₈₀C₃₀H₄₂N₉₂), in a periodic cell of 13.36 by 13.36 Å at 90° (1.78 nm²) that is 30 Å high. Those atoms and that height are the full layer's.", "dft": "Plane-wave PAW DFT, with a cutoff of 510 eV (around which the plane waves fade out), a 2×2 mesh of k-points shifted from Γ by 0.5 and 0.5 of a step, Gaussian smearing of 0.2 eV and a dipole correction. Each gas is one molecule in a box, at the same cutoff. Structures were converged on r²SCAN+rVV10's own forces, to 0.05 eV/Å, or at worst 0.1, unless a doubt says otherwise, by our optimiser, in which a learned potential only chooses the next point. Each energy is then a single point with a search for lower electronic states, magnetic ones included. The values in optB88-vdW and rev-vdW-DF2 are such single points on r²SCAN+rVV10's structures, and not those methods' own minima or saddles.", "search": "The structures were proposed by the potential PET-MAD (PET-MAD-S 1.6, learned from r²SCAN without spin), with D3(BJ) added. For binding, the whole precursor was dropped on the layer from up to 40 starts, and the lowest were briefly annealed with the layer. A reaction's own start counts as bound too, unless the potential's way in to it has a hump that would hinder it. A lower start behind such a hump is noted, or listed as a reaction if it binds by over 1.8 eV. Each search's energies count from the lowest, in DFT, of a few forms of the layer alone, among them any lower one that it had itself made. These reactions were searched, unless a note says otherwise: the sort that is fastest on the clean face and up to two others, at the roomiest places that the layer leaves, and the likeliest of a few sorts of attack on the inhibitor. For each, the precursor was lowered into the layer from up to 40 starts, held with its bonds half made, and annealed. The lowest structures were climbed to saddles, or scanned along those bonds. Where the top was low, the precursor was also drawn back out by stages, to look for a higher point on its way in. DFT then converged the best path's top and its products, but didn't follow the path between them. A saddle has a negative curvature in DFT along the reacting bonds, and may have soft unstable motions besides. Where none was reached, the top is a structure that springs held, without the springs' energy, which can lie above or below the true saddle. Where the way in has a top too, the values are for the one whose free energy at 500 K is estimated to be higher, and each rate takes whichever is higher by its own method and temperature. A second learned potential also annealed some of the best structures, and its structure is used where DFT found that clearly lower. A lower pose or path, or another reaction altogether, may exist.", "states": "All of these are r²SCAN+rVV10's, unless a key names another method. An atom's number is its place in the cell, and a bonded neighbour is any atom within about 1.3 times the sum of the covalent radii, which at a saddle can be a mere contact. Energies count from the surface before the step, with any arriving gas far away. The dipole is the whole cell's, and is positive where its positive end is on top. The room above a site is the mean distance to the inhibitors' nearest heavy atom from points 1.5, 3 and 4.5 Å above it, each counted up to 6 Å. Positions are those of the precursor and the atoms that hold it, with the vacuum along +z.", "rates": "Rates are by transition-state theory, from each named method's energies on r²SCAN+rVV10's structures, with a value for each temperature. The spread is the range of the methods' logarithms. rev-vdW-DF2 and optB88-vdW are close kin, so their agreement shows little. Gases are ideal, with their translation, rigid rotation, symmetry number and spin. Estimated vibrations come from a rule of ours, which turns a gas's rigid motions into soft vibrations and is fitted to calculated ones, so their prefactors are only typical ones. On 919 calculated states, most of them outside that fit, it misses the free energy's thermal part by 12% on average (about 13-fold in a rate at 280 °C), and by far more with bulky ligands, so it's shifted to match a like calculated state where there is one. For a bulky precursor that is bonded or reacting on an insulator's layer, that shift instead comes from fits of ours to how tightly its structure is held, made on about 4,000 calculated states. With each face left out in turn, they miss those states' thermal part by 5% on average (about threefold in a rate at 250 °C). They're less sure in the most crowded states, and at a top that is no saddle. On a conductor's layer the same fits are used, and are less sure, since they were made on insulators. They're corrected there by half of their mean miss on the clean face, for that precursor or else for others. Every site is taken to cover 0.2 nm², to match the calculated one, to ignore its neighbours and to trap each molecule that strikes it while it's empty. Desorption follows from that by detailed balance. “At once” marks a constant over kT/h, about 10¹³ s⁻¹, where this theory fails and no spread is given. A reaction's rate is how fast an unreacted site is converted for good, if that were its only reaction. A product can fall back until its by-product leaves, or until a further step uses it up, which is assumed to take a second. Only the time that a site spends unreacted is counted, so a rate can exceed that step's. The rate includes the wait for a molecule, so it can't exceed the collisions, and methods that all reach that limit may still differ on the barrier. Tunnelling, other conformers and a weakly bound molecule's free gliding are left out, so the spread isn't the whole error. These are single steps on an ideal face, and not rates of growth."}, "known_errors": ["This method's transition states missed our check against measurements: r²SCAN+rVV10 put 18 of 19, mostly of small molecules on silicon and metals, lower against the gas than experiments do, and was off by 0.38 eV on average (76% of their mean size, or 3.7 decades in a rate at 250 °C), and rev-vdW-DF2 by 0.30 eV (59%). A second check judged r²SCAN+rVV10's mean errors by pass marks that we fixed beforehand. Its measurements are mostly of small molecules, and its desorptions mostly of weakly bound ones, near 200 K. The 55 free-energy barriers to desorption from metals were 22% off, mostly too high, which passes, but is no better than guessing one value for all (rev-vdW-DF2 was 30% off, mostly too low, and misses). Without Au and Ag r²SCAN+rVV10's error is 32%, which would miss. The 31 on bare oxides and graphite were 18% off, which passes (rev-vdW-DF2 was 29% off, and misses). The 20 prefactors of desorption were 1.5 decades off, mostly too high, which only just passes, but is no better than guessing one value for all. The 16 free-energy barriers to a first reaction on metals were 26% off, mostly too low, which misses (rev-vdW-DF2 was 26% off, mostly too low, and misses). The 14 free-energy barriers to a layer's decomposition on metals were 51% off, mostly too high, which misses, and is no better than guessing one value for all (rev-vdW-DF2 was 50% off, and misses). The worst was four times too high, in a perfect layer that left its fragments no free site, and 3 more layers gave no value. The 10 chances that a precursor reacts at a collision were 4.2 decades off, too high in 8, which misses, and is no better than guessing one value for all (rev-vdW-DF2 was 4.0 decades off, too high in 8, and misses). About half of those references are our estimates from the dose that saturates a face, whereas the calculation is for its best site. The 12 chances that H₂ or CH₄ reacts at a collision with a metal were 1.6 decades off, too high in 12, which passes (rev-vdW-DF2 was 1.0 decades off, too high in 10, and passes). The 43 full layers' densities were 27% off, which misses. On metals the outcome was right for 42 of 43 molecules that react on heating, and 18 of 27 that leave whole, which misses. Another 5 of its slowest cases hadn't ended. No rate was checked for a precursor of Mo, Ru or Hf, on a native oxide, or for any precursor on a layer.", "The layer is one packing in a small periodic cell, on an ideal slab, and a missing molecule repeats in every cell. A real layer has a range of gaps, and boundaries and dirt, and can spread aside to make room. A co-reactant can also change it, as by hydrolysing a silane's remaining ligands. So these numbers don't say whether a real film grows. No barrier in a layer has been checked against a measurement.", "Forty cases on layers were searched again, from another seed and with twice the effort. In r²SCAN+rVV10, 76 bound states moved by 0.06 eV on average (5% of the binding), and three were lower by 0.2 to 0.9 eV. 126 reactions' tops moved by 0.15 eV (13% of their mean distance from the gas's level): 12 were lower by 0.2 to 1.3 eV, and 14 higher by 0.2 to 1.0. So the fastest rate at 250 °C moved over a hundredfold on 17 of 75 faces. Both searches share their potentials and their rules for sites, and can miss the same path.", "Outside the rates, energies are electronic ones, extrapolated to no smearing, with no zero-point, thermal or entropy terms and no spin–orbit coupling. They hold for this slab and coverage, and the slab's size wasn't varied for this case.", "These are calculated steps on ideal slabs, and no forecast of whether or where a film grows, even where the methods agree. A rule that we built on such steps called 22 of 50 published cases of selective deposition rightly (44%), where always saying “no selectivity” gets 25."], "on_the_full_layer": {"the_layer_alone": {"room_above_the_roomiest_site_Å": 2.9, "work_function_eV": 1.55, "dipole_e_Å": 0.93}, "binding": {"doubts": ["Some of these results are doubtful; see the notes after them."], "value": {"quantity": "adsorption energy of the whole precursor, which is negative where it binds", "eV": {"r²SCAN+rVV10": -0.83, "optB88-vdW": -0.98, "rev-vdW-DF2": -0.68}, "agreement": "The slab's 3 methods with dispersion agree on the sign, and span 0.30 eV, or 36% of r²SCAN+rVV10's value."}, "held_by": "no bond or hydrogen bond, going by distances", "shortest_distances_Å": {"its H to an inhibitor's H": 2.14}, "height_of_its_Ru_above_the_undisturbed_layer's_highest_heavy_atom_Å": 2.0, "bader_charge_of_the_bound_molecule_e": 0.0, "notes": ["optB88-vdW's values are less sure, since the program warned of the bound precursor (density in vacuum).", "rev-vdW-DF2's values are less sure, since the program warned of the bound precursor (density in vacuum)."], "notes_on_the_results": {"doubts": ["The program warned of the electronic state or energy of the bound precursor (density in vacuum)."]}}, "reactions": [{"sort": "scission of one of its C–H bonds at an inhibitor's C", "equation": "Ru(EtCp)₂ → C₁₄H₁₇Ru* + H*, by C–H scission, with the H going to an inhibitor's C", "outcome": "DFT converged a saddle, which in the learned potential leads from the whole precursor to the products. On the way in between the inhibitors, the potential found no hump that lay above both its own top of the reaction and a level 1.1 eV under the gas.", "values": [{"quantity": "energy of the saddle, from the layer and the gas apart", "eV": {"r²SCAN+rVV10": 1.26, "optB88-vdW": 1.16, "rev-vdW-DF2": 1.4}, "agreement": "The slab's 3 methods with dispersion agree on the sign, and span 0.24 eV, or 19% of r²SCAN+rVV10's value."}, {"quantity": "barrier, from the bound precursor to the saddle", "eV": {"r²SCAN+rVV10": 2.09, "optB88-vdW": 2.14, "rev-vdW-DF2": 2.07}, "agreement": "The slab's 3 methods with dispersion span 0.07 eV, or 3% of r²SCAN+rVV10's value."}, {"quantity": "reaction energy with all the products on the surface, from the layer and the gas apart", "eV": {"r²SCAN+rVV10": 0.29, "optB88-vdW": 0.2, "rev-vdW-DF2": 0.52}, "agreement": "The slab's 3 methods with dispersion agree on the sign, and span 0.32 eV, or 110% of r²SCAN+rVV10's value."}], "states": [{"state": "the reaction's top", "energy_eV": 1.26, "lengths_Å": {"C249–H256": 1.47, "H256–Ti134": 2.6, "C249–Ti128": 2.45}, "height_of_its_Ru_above_the_undisturbed_layer's_highest_heavy_atom_Å": 2.3, "bonded_neighbours_Å": {"Ti128": "N146 2.09, N108 2.09, N158 2.11, N147 2.12, N159 2.14, H258 2.11, C249 2.45", "Ti134": "N114 2.06, N146 2.11, N147 2.11, N151 2.12, N152 2.12, C236 2.52", "C249": "H257 1.09, H258 1.10, C248 1.55, Ti128 2.45", "H256": "C236 1.39"}, "bader_charges_e": {"Ti128": 1.9, "Ti134": 1.87, "C249": -0.32, "H256": 0.29}, "work_function_eV": 1.74, "dipole_e_Å": 0.73}, {"state": "the products on the surface", "energy_eV": 0.29, "lengths_Å": {"C249–H256": 2.47, "H256–Ti134": 2.24, "C249–Ti128": 2.24}, "height_of_its_Ru_above_the_undisturbed_layer's_highest_heavy_atom_Å": 2.2, "bonded_neighbours_Å": {"Ti128": "N146 2.09, N158 2.09, N159 2.13, N147 2.14, N108 2.24, C249 2.24", "Ti134": "N114 1.99, N152 2.10, N147 2.11, N151 2.12, N146 2.12", "C249": "H257 1.09, H258 1.09, C248 1.54, Ti128 2.24", "H256": "C236 1.09"}, "bader_charges_e": {"Ti128": 1.95, "Ti134": 1.83, "C249": -0.34, "H256": 0.03}, "work_function_eV": 1.71, "dipole_e_Å": 0.77}], "positions_Å": {"the reaction's top": "N108 0.01 6.68 10.25; N114 1.34 4.00 10.25; Ti128 -0.03 6.66 12.34; Ti134 1.31 4.02 12.30; N146 -0.69 4.68 12.29; N147 2.00 6.02 12.39; N151 0.67 2.00 12.37; N152 3.32 3.32 12.33; N158 -2.02 7.35 12.36; N159 0.67 8.69 12.36; C236 0.94 4.03 14.80; Ru245 -1.59 6.45 19.23; C246 0.18 6.50 17.95; C247 -0.94 6.92 17.16; C248 -1.32 6.34 15.82; C249 -0.17 6.54 14.79; C250 -1.48 8.08 17.81; C251 -0.68 8.39 18.95; C252 0.35 7.41 19.04; H253 0.82 5.66 17.73; H254 -1.57 5.29 15.94; H255 -2.23 6.82 15.46; H256 0.41 5.25 14.41; H257 0.73 6.81 15.32; H258 -0.41 7.47 14.25; H259 -2.33 8.64 17.46; H260 -0.83 9.22 19.63; H261 1.13 7.36 19.79; C262 -2.64 6.35 21.14; C263 -3.59 6.32 20.06; C264 -4.69 7.30 19.82; C265 -4.43 8.69 20.38; C266 -3.31 5.14 19.29; C267 -2.20 4.46 19.88; C268 -1.78 5.21 21.02; H269 -2.57 7.11 21.90; H270 -4.86 7.37 18.74; H271 -5.62 6.90 20.25; H272 -3.51 9.10 19.96; H273 -4.33 8.67 21.47; H274 -5.25 9.36 20.14; H275 -3.84 4.82 18.40; H276 -1.74 3.54 19.54; H277 -0.97 4.96 21.68"}}], "not_searched": ["No attack on the inhibitor was searched, since none of the usual sorts suits it and this precursor.", "The clean face's reaction Ru(EtCp)₂ → Ru(EtCp)* + EtCp* wasn't searched here.", "The clean face's reaction Ru(EtCp)₂ → C₁₄H₁₇Ru* + H*, by C–H scission, with the H going to the face's N wasn't searched here."], "rates": {"celsius": [150, 250, 350], "gas_pressure_Pa": 10, "log10_collisions_with_a_site_per_second": [4.2, 4.1, 4.1], "the_whole_molecule": {"vibrations": "estimated", "entropy_of_adsorption_J_per_mol_K_at_250_C_and_1_bar": -198, "desorption": {"log10_prefactor_per_second_at_250_C": 18.2, "arrhenius_activation_energy_eV_at_250_C": {"r²SCAN+rVV10": 0.71, "rev-vdW-DF2": 0.56, "optB88-vdW": 0.86}, "log10_rate_constant_per_second": {"r²SCAN+rVV10": [9.7, 11.4, 12.4], "rev-vdW-DF2": [11.5, 12.8, "at once"], "optB88-vdW": [7.9, 9.9, 11.2], "spread": [3.6, 2.9, null]}}, "log10_share_of_sites_taken_if_it_did_not_react": {"r²SCAN+rVV10": [-5.5, -7.2, -8.4], "rev-vdW-DF2": [-7.3, -8.7, -9.6], "optB88-vdW": [-3.7, -5.8, -7.1], "spread": [3.6, 2.9, 2.5]}}, "reactions": [{"equation": "Ru(EtCp)₂ → C₁₄H₁₇Ru* + H*, by C–H scission, with the H going to an inhibitor's C", "note": "By r²SCAN+rVV10 at 150 °C its product mostly falls back, so its rate rests on the assumed further step, and would be higher if that is quicker.", "vibrations": "estimated", "over_its_transition_state_from_the_bound_molecule": {"log10_prefactor_per_second_at_250_C": 12.1, "arrhenius_activation_energy_eV_at_250_C": {"r²SCAN+rVV10": 1.92, "rev-vdW-DF2": 1.9, "optB88-vdW": 1.97}, "log10_rate_constant_per_second": {"r²SCAN+rVV10": [-10.8, -6.4, -3.5], "rev-vdW-DF2": [-10.6, -6.3, -3.3], "optB88-vdW": [-11.4, -6.9, -3.9], "spread": [0.8, 0.6, 0.6]}}, "log10_reverse_rate_constant_per_second": {"r²SCAN+rVV10": [2.7, 4.6, 6.0], "rev-vdW-DF2": [3.8, 5.5, 6.7], "optB88-vdW": [2.9, 4.8, 6.1], "spread": [1.1, 0.9, 0.7]}, "log10_rate_of_first_reaching_its_product_per_site_per_second": {"r²SCAN+rVV10": [-16.3, -13.7, -11.8], "rev-vdW-DF2": [-17.9, -15.0, -12.9], "optB88-vdW": [-15.1, -12.7, -11.0], "spread": [2.8, 2.3, 1.9]}, "log10_rate_per_site_per_second": {"r²SCAN+rVV10": [-19.1, -18.3, -17.8], "rev-vdW-DF2": [-21.8, -20.5, -19.6], "optB88-vdW": [-18.0, -17.5, -17.1], "spread": [3.8, 3.0, 2.5]}}]}}, "on_the_layer_with_one_molecule_missing": {"the_layer_alone": {"room_above_the_roomiest_site_Å": 3.1, "work_function_eV": 1.68, "dipole_e_Å": 0.82}, "binding": {"value": {"quantity": "adsorption energy of the whole precursor, which is negative where it binds", "eV": {"r²SCAN+rVV10": -0.98, "optB88-vdW": -1.16, "rev-vdW-DF2": -0.8}, "agreement": "The slab's 3 methods with dispersion agree on the sign, and span 0.36 eV, or 37% of r²SCAN+rVV10's value."}, "held_by": "no bond or hydrogen bond, going by distances", "shortest_distances_Å": {"its H to an inhibitor's C": 2.49}, "height_of_its_Ru_above_the_undisturbed_layer's_highest_heavy_atom_Å": 1.2, "bader_charge_of_the_bound_molecule_e": -0.03}, "reactions": [{"sort": "scission of one of its C–H bonds at an inhibitor's C", "equation": "Ru(EtCp)₂ → C₁₄H₁₇Ru* + H*, by C–H scission, with the H going to an inhibitor's C", "outcome": "It was proposed on the full layer, and DFT began from that layer's structures less the missing molecule, since the search here had found nothing as low. DFT converged a saddle.", "doubts": ["Its way in between the inhibitors wasn't followed all the way from the gas, and may have a higher point.", "Some of these results are doubtful; see the notes after them."], "values": [{"quantity": "energy of the saddle, from the layer and the gas apart", "eV": {"r²SCAN+rVV10": 0.98, "optB88-vdW": 0.87, "rev-vdW-DF2": 1.11}, "agreement": "The slab's 3 methods with dispersion agree on the sign, and span 0.24 eV, or 24% of r²SCAN+rVV10's value."}, {"quantity": "barrier, from the bound precursor to the saddle", "eV": {"r²SCAN+rVV10": 1.96, "optB88-vdW": 2.03, "rev-vdW-DF2": 1.91}, "agreement": "The slab's 3 methods with dispersion span 0.12 eV, or 6% of r²SCAN+rVV10's value."}, {"quantity": "reaction energy with all the products on the surface, from the layer and the gas apart", "eV": {"r²SCAN+rVV10": 0.14, "optB88-vdW": 0.02, "rev-vdW-DF2": 0.33}, "agreement": "The slab's 3 methods with dispersion agree on the sign, and span 0.31 eV, or 221% of r²SCAN+rVV10's value."}], "states": [{"state": "the reaction's top", "energy_eV": 0.98, "lengths_Å": {"C235–H242": 1.49, "H242–Ti134": 2.5, "C235–Ti128": 2.48}, "height_of_its_Ru_above_the_undisturbed_layer's_highest_heavy_atom_Å": 2.0, "bonded_neighbours_Å": {"Ti128": "N146 2.09, N108 2.10, N147 2.11, N158 2.12, N159 2.13, C235 2.48", "Ti134": "N114 2.06, N147 2.11, N152 2.12, N146 2.12, N151 2.13, C222 2.45", "C235": "H243 1.10, H244 1.10, C234 1.55, Ti128 2.48", "H242": "C222 1.38"}, "bader_charges_e": {"Ti128": 1.9, "Ti134": 1.88, "C235": -0.33, "H242": 0.29}, "work_function_eV": 1.88, "dipole_e_Å": 0.61}, {"state": "the products on the surface", "energy_eV": 0.14, "lengths_Å": {"C235–H242": 2.48, "H242–Ti134": 2.2, "C235–Ti128": 2.26}, "height_of_its_Ru_above_the_undisturbed_layer's_highest_heavy_atom_Å": 2.2, "bonded_neighbours_Å": {"Ti128": "N146 2.09, N158 2.11, N159 2.12, N147 2.13, N108 2.25, C235 2.26", "Ti134": "N114 2.00, N152 2.10, N147 2.11, N151 2.12, N146 2.12", "C235": "H243 1.09, H244 1.09, C234 1.54, Ti128 2.26", "H242": "C222 1.10"}, "bader_charges_e": {"Ti128": 1.96, "Ti134": 1.83, "C235": -0.35, "H242": 0.03}, "work_function_eV": 1.82, "dipole_e_Å": 0.67}], "positions_Å": {"the reaction's top": "N108 0.01 6.68 10.25; N114 1.34 4.00 10.24; Ti128 -0.01 6.66 12.36; Ti134 1.33 4.02 12.30; N146 -0.68 4.68 12.30; N147 2.01 6.02 12.37; N151 0.68 2.00 12.36; N152 3.33 3.33 12.33; N158 -2.01 7.35 12.39; N159 0.67 8.68 12.36; C222 1.11 4.00 14.74; Ru231 -2.27 6.33 18.90; C232 -0.30 6.62 18.02; C233 -1.27 6.92 17.01; C234 -1.33 6.30 15.64; C235 -0.03 6.49 14.83; C236 -2.06 8.01 17.52; C237 -1.56 8.38 18.81; C238 -0.47 7.52 19.12; H239 0.45 5.85 17.95; H240 -1.56 5.23 15.75; H241 -2.17 6.73 15.08; H242 0.57 5.21 14.37; H243 0.81 6.56 15.53; H244 -0.03 7.50 14.38; H245 -2.85 8.51 16.99; H246 -1.94 9.18 19.43; H247 0.12 7.54 20.02; C248 -3.85 6.05 20.39; C249 -4.34 5.62 19.12; C250 -5.57 6.09 18.41; C251 -6.01 7.49 18.82; C252 -3.50 4.55 18.68; C253 -2.50 4.32 19.68; C254 -2.72 5.25 20.74; H255 -4.26 6.85 20.99; H256 -5.41 6.04 17.33; H257 -6.39 5.38 18.62; H258 -5.16 8.17 18.75; H259 -6.36 7.51 19.86; H260 -6.81 7.86 18.19; H261 -3.61 4.02 17.75; H262 -1.71 3.59 19.65; H263 -2.13 5.34 21.64"}, "notes_on_the_results": {"doubts": ["Its saddle wasn't followed down to the reactants and the products."]}}], "not_searched": ["No attack on the inhibitor was searched, since none of the usual sorts suits it and this precursor.", "The clean face's reaction Ru(EtCp)₂ → Ru(EtCp)* + EtCp* wasn't searched here.", "The clean face's reaction Ru(EtCp)₂ → C₁₄H₁₇Ru* + H*, by C–H scission, with the H going to the face's N wasn't searched here."], "rates": {"celsius": [150, 250, 350], "gas_pressure_Pa": 10, "log10_collisions_with_a_site_per_second": [4.2, 4.1, 4.1], "the_whole_molecule": {"vibrations": "estimated", "entropy_of_adsorption_J_per_mol_K_at_250_C_and_1_bar": -198, "desorption": {"log10_prefactor_per_second_at_250_C": 18.2, "arrhenius_activation_energy_eV_at_250_C": {"r²SCAN+rVV10": 0.86, "rev-vdW-DF2": 0.69, "optB88-vdW": 1.05}, "log10_rate_constant_per_second": {"r²SCAN+rVV10": [7.9, 9.9, 11.2], "rev-vdW-DF2": [10.0, 11.6, 12.7], "optB88-vdW": [5.7, 8.1, 9.7], "spread": [4.3, 3.5, 3.0]}}, "log10_share_of_sites_taken_if_it_did_not_react": {"r²SCAN+rVV10": [-3.7, -5.8, -7.1], "rev-vdW-DF2": [-5.8, -7.5, -8.6], "optB88-vdW": [-1.6, -4.0, -5.6], "spread": [4.2, 3.5, 3.0]}}, "reactions": [{"equation": "Ru(EtCp)₂ → C₁₄H₁₇Ru* + H*, by C–H scission, with the H going to an inhibitor's C", "note": "By r²SCAN+rVV10 at 150 °C its product mostly falls back, so its rate rests on the assumed further step, and would be higher if that is quicker.", "vibrations": "estimated", "over_its_transition_state_from_the_bound_molecule": {"log10_prefactor_per_second_at_250_C": 12.1, "arrhenius_activation_energy_eV_at_250_C": {"r²SCAN+rVV10": 1.79, "rev-vdW-DF2": 1.74, "optB88-vdW": 1.86}, "log10_rate_constant_per_second": {"r²SCAN+rVV10": [-9.1, -5.1, -2.3], "rev-vdW-DF2": [-8.6, -4.7, -2.0], "optB88-vdW": [-10.0, -5.8, -2.9], "spread": [1.4, 1.1, 0.9]}}, "log10_reverse_rate_constant_per_second": {"r²SCAN+rVV10": [4.0, 5.7, 6.8], "rev-vdW-DF2": [4.8, 6.3, 7.3], "optB88-vdW": [4.0, 5.6, 6.7], "spread": [0.8, 0.7, 0.6]}, "log10_rate_of_first_reaching_its_product_per_site_per_second": {"r²SCAN+rVV10": [-12.9, -10.9, -9.5], "rev-vdW-DF2": [-14.5, -12.1, -10.5], "optB88-vdW": [-11.6, -9.8, -8.6], "spread": [2.9, 2.3, 1.9]}, "log10_rate_per_site_per_second": {"r²SCAN+rVV10": [-16.9, -16.5, -16.2], "rev-vdW-DF2": [-19.2, -18.4, -17.8], "optB88-vdW": [-15.6, -15.4, -15.3], "spread": [3.6, 3.0, 2.5]}}]}}, "run_times": ["annealing of the layer with the learned potential PET-MAD and D3(BJ), 2 runs (230 to 244 atoms): 786 to 928 s each on 16 vCPUs (AMD EPYC).", "search for the precursor's poses on the layer with the learned potential PET-MAD and D3(BJ), 2 runs (263 to 277 atoms): 2,602 to 4,023 s each on 16 vCPUs (AMD EPYC).", "search for the precursor's reaction in the layer with the learned potential PET-MAD and D3(BJ), 2 runs (263 to 277 atoms): 5,004 to 8,347 s each on 16 vCPUs (AMD EPYC, Intel Xeon).", "r²SCAN+rVV10 relaxation of a molecule in the DFT code, with the learned potential PET-MAD choosing the steps (33 atoms): 253 s on 16 vCPUs (AMD EPYC).", "r²SCAN+rVV10 single point of a molecule in the DFT code, with a search for lower electronic states (33 atoms): 33 s on 16 vCPUs (AMD EPYC).", "r²SCAN+rVV10 relaxation, with the learned potential PET-MAD choosing the steps, 7 runs (263 to 277 atoms): 197 to 534 s each on 32 vCPUs (AMD EPYC, Intel Xeon).", "anneals by molecular dynamics, and relaxations with a learned potential, and not DFT, 6 runs (263 to 277 atoms): 164 to 209 s each on one shared H100.", "r²SCAN+rVV10 single point, with a search for lower electronic states, 7 runs (244 to 277 atoms): 653 to 1,978 s each on 32 vCPUs (AMD EPYC, Intel Xeon).", "r²SCAN+rVV10 relaxation, with the learned potential PET-MAD choosing the steps, 3 runs (230 to 244 atoms): 113 to 473 s each on 16 vCPUs (AMD EPYC).", "r²SCAN+rVV10 search for a saddle in the DFT code, with the learned potential PET-MAD choosing the steps, 3 runs (263 to 277 atoms): 524 to 1,260 s each on 32 vCPUs (AMD EPYC, Intel Xeon).", "rev-vdW-DF2 single point, with a search for lower electronic states, 7 runs (244 to 277 atoms): 349 to 901 s each on 32 vCPUs (AMD EPYC, Intel Xeon).", "optB88-vdW single point, with a search for lower electronic states, 7 runs (244 to 277 atoms): 390 to 727 s each on 32 vCPUs (AMD EPYC, Intel Xeon).", "rev-vdW-DF2 single point of a molecule in the DFT code, with a search for lower electronic states (33 atoms): 31 s on 16 vCPUs (Intel Xeon).", "optB88-vdW single point of a molecule in the DFT code, with a search for lower electronic states (33 atoms): 23 s on 16 vCPUs (AMD EPYC).", "r²SCAN+rVV10 single point, with a search for lower electronic states (230 atoms): 1,100 s on 16 vCPUs (AMD EPYC).", "rev-vdW-DF2 single point, with a search for lower electronic states (230 atoms): 448 s on 16 vCPUs (AMD EPYC).", "optB88-vdW single point, with a search for lower electronic states (230 atoms): 811 s on 16 vCPUs (AMD EPYC)."]}